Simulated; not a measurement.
{"formula": "La4FeSn", "space_group": "P-1", "property": "Mössbauer parameters", "of": {"nucleus": "119Sn"}, "method": {"name": "r²SCAN", "program": "dft", "known_error": "In our tests its isomer shifts missed 27 measured ones by 0.12 mm/s on average, and its splittings were typically a quarter off, and too large for tin(II)."}, "notes": ["The parameters are for atoms at rest. Velocities are for the γ ray of 23.87 keV. The splitting has the sign of eQVzz, for the excited level's tabulated quadrupole moment Q of −132 mb (Stone, IAEA, INDC(NDS)-0833, 2021).", "The hyperfine field rests on the calculated magnetic order, leaves out its orbital and dipolar parts, and isn't given as a value. At Sb in Pd₂MnSb it was 15% too large (Phys. Rev. C 13, OSTI 7362589).", "The isomer shift is against CaSnO₃ or SnO₂, from the density at the nucleus by a straight line that is fitted to the measured shifts of 27 sites. How well it ranks similar crystals hasn't been tested.", "Spin–orbit coupling is left out, which can move the gradients at and beside Sn. In our tests it moved some heavy elements' by next to nothing, and Bi's in Bi₂Se₃ by over half.", "The gradients are those of the magnetic state, whose order, uneven filling of the orbitals or slight distortion can give a site a gradient or an asymmetry that the structure's symmetry forbids.", "Where the asymmetry is near 1, the signs and Vzz's axis say little.", "The remaining notes are on the crystal's structure and ground state.", "r²SCAN puts the magnetic metals Cr, Fe and Co too low in energy beside many of their compounds, so one that has been made can seem unstable, most of all where that element is among its competing phases.", "r²SCAN can give a metal moments that are too large, or that the real one lacks, and can choose the wrong order."], "caution": "The crystal's structure or ground state is in some doubt; see the notes after the results.", "structure": {"cell": {"a": 6.346, "b": 8.037, "c": 8.64, "alpha": 113.22, "beta": 101.52, "gamma": 101.97}, "sites": [["La", "2i", 0.0333, 0.4146, 0.2323], ["La", "2i", 0.1568, 0.8887, 0.2384], ["La", "2i", 0.3603, 0.301, 0.6277], ["La", "2i", 0.4111, 0.1839, 0.0445], ["Fe", "2i", 0.3054, 0.5014, 0.9989], ["Sn", "2i", 0.2477, 0.8508, 0.6075]], "relaxed_in": "r²SCAN", "starting_structure": "a guess, made by putting other elements into a known structure and scaling its cell"}, "values": {"sites": {"Sn": {"isomer_shift_mm_per_s": 1.87, "quadrupole_splitting_mm_per_s": -0.67, "Vzz_1e21_V_per_m2": 7.22, "asymmetry": 0.87, "Vzz_axis": "at 77° to its shortest bond (to La)", "contact_hyperfine_field_T": null}}}, "ground_state": {"method": "r²SCAN", "program": "dft", "energy_above_hull_meV_per_atom": 95, "magnetic_order": "antiferromagnetic", "kind_of_order_is_decided_in_this_method": false}, "notes_on_the_results": {"notes": ["At Sn the calculation gives a contact hyperfine field of size 2.8 T.", "By Löwdin's projections, Sn's valence shell holds 1.40 s and 3.08 p electrons, of which the p orbital along the axis of Vzz holds 1.02 electrons, and the two across it 1.03 each on average. These counts move charge from anions to cations, so they compare only between sites with like neighbours, and to about 0.03 electron. In our tests an imbalance of under 0.2 electron followed the gradient poorly. In a few test crystals an s electron was worth about +3.6 mm/s of shift, and a p electron −0.4.", "The remaining notes are on the crystal's structure and ground state.", "The crystal's relaxation began in space group C2/c with 12 atoms in the primitive cell, and didn't keep that symmetry.", "The magnetic order is undecided, since the lowest states are too close to rank with confidence."]}, "run_times": {"this_property": ["r²SCAN single point with electric field gradients, 2 runs (24 atoms, spin-polarised): 5.1 min (140 k-points) and 16 min (280 k-points) on 16 vCPUs (Intel Xeon).", "r²SCAN single point (24 atoms, 144 k-points, spin-polarised): 12 min on 16 vCPUs (Intel Xeon).", "Together these used 8.8 vCPU-hours."]}}